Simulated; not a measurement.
{"series": "Guests making the same hops into vacancies of amorphous Ta₅₀C₂₅N₂₅, in which only the guest changes", "guest": "P", "host": "amorphous Ta₅₀C₂₅N₂₅", "what": "One P atom on a site of Ta, hopping into a vacancy of that site's element beside it. A real glass needn't diffuse by vacancies, which can close up, above all when it's warm.", "method": "Plane-wave PAW DFT in our DFT code, in neutral cells at the host's own lattice, with a Gaussian smearing of 0.1 eV and no vibrational terms. r²SCAN relaxed the atoms to about 0.025 eV/Å, and ran climbing-image elastic bands to 0.06, at the one k-point (¼, ¼, ¼) and without the program's default test that a top has only one unstable direction. Its energies are single points with a search for lower electronic states, on a shifted 2×2×2 mesh, with a smooth cutoff centred on 510 eV, and are extrapolated to no smearing. PBEsol and RPBE have the same structures, scaled to the host's volume in that functional, with no relaxation or search of their own, so a very low barrier can come out negative. They start from r²SCAN's state, or for a foreign guest from V to Ni afresh, with a moment on it.", "search": "The learned potential PET-MAD-S 1.6 tried 24 random vacancies, each with up to three of its nearest like atoms. 22 stayed open at both ends of a hop with a barrier, and each took its easiest such hop. r²SCAN ran 12 of them for the host's own atom, and these are among those that it confirmed. So they aren't a fair sample of all its sites, and probably favour that atom over a guest. A guest starts from that atom's band. The potential also relaxed three bowed paths for it, and r²SCAN ran the lowest that went another way, if that was about as low. Other neighbours' hops, and the vacancy's way back round the guest, weren't tried.", "definitions": "The substitution energy is that of exchanging a host atom for the guest, with both elements as reservoirs. It and the binding count from any lower state to which the host relaxed once its atom was put back (host_settled_by_eV). A vacancy's formation energy is against its own element too. The binding is positive where the guest makes the vacancy cheaper to form. The barrier is the path's top over its start. The activation over the host's own atom is the guest's barrier, less that atom's on the same hop and less the binding. An element's reference is its crystal, relaxed in each functional: black P, which swells by over 30% in RPBE; body-centred cubic Ta. A rate is (kT/h) exp(−barrier/kT), with that prefactor assumed, for a guest that is already at the start. It ignores the hop back, and so is no rate of diffusion. Neighbours lie within 0.45 Å of the sum of the two covalent radii. Charges and volumes are Bader's, and are null where the program warned of unstable basins at or beside the guest, and for Be, whose charges proved erratic. Moments are Hirshfeld's, and in a host that is otherwise no magnet a small one on the cell alone may be an artefact. atoms_near lists those within 3.6 Å of the guest, by their x, y and z from it in Å. band is at the one k-point, and gives each image's distance of the guest from its start in Å, and its energy in eV. Of the other bands, an unfinished one was usually stopped as too high, so its top is no saddle, and one to no well ends under 0.05 eV below its top. band's_warnings are the program's own codes. estimated_change_at_a_relaxed_volume_eV comes from the pressures and the bulk modulus, and isn't included in any value.", "lab_check": "This sort of host hasn't been checked. In metallic glasses, changes between guests in the main method's mean activation over the host's own atom missed those in measured activation energies of diffusion by 105% of their size.", "known_errors": "Sites differ, and one guest's barriers in one host scatter by a median 60% of their mean. A missed path leaves a barrier too high. Twice as many bowed paths from another seed moved 48 barriers by a mean of 0.000 eV (0.0% of their mean size). Going from the one k-point to the mesh moved 1309 barriers of voids and vacancies by a mean of 0.05 eV (5% of their mean size), and a 3×3×3 mesh then moved 16 voids' barriers by a mean of 0.02 eV (1% of their mean size). VASP's r²SCAN, on the same structures, differed from 23 barriers by a mean of 0.005 eV (0.5% of their mean size). The test of a top's order left 13 voids' barriers unchanged, 12 of them in metallic glasses. Three more, in trial cells of nitrides, gave no comparison, as the repeat found a lower start. No larger cell was tried.", "the_host": {"cells": "3 periodic cells with no surface, chosen from four or five for a low energy and no strong Bragg peak, though so small a cell can be partly ordered or demixed. Learned potentials quenched them from the melt (NEP89, under 1 GPa, at about 800 K/ps; PET-MAD-S 1.6 at about 400 K/ps), with springs to keep hot anions from pairing. The learned PET-MAD-S 1.6 annealed each briefly and kept whichever of 370 or more local disturbances, swaps of unlike atoms among them, lowered it, and r²SCAN relaxed it to about zero stress. Such a glass can still settle further, and a deposited film can be more porous, less pure or crystalline.", "atoms_in_a_cell": {"C": 28, "N": 28, "Ta": 56}, "in_r²SCAN_without_spin": {"density_g_cm3": 13.26, "one_cell's_rough_bulk_modulus_GPa": 240, "states_at_the_Fermi_level_per_eV_and_atom": 0.29, "mean_Bader_charges_e": {"C": -1.75, "N": -1.7, "Ta": 1.73}}}, "over_the_hops": {"on_Ta_sites": {"substitution_energy_eV": {"count": 4, "mean": {"r²SCAN": 2.12, "PBEsol": 2.2, "RPBE": 2.01}, "r²SCAN's_range": [0.91, 4.16], "r²SCAN's_standard_error": 0.77, "methods'_agreement_beyond_0.05_eV": {"on_each_member's_sign": {"agree": 4, "disagree": 0}, "on_each_pair's_order": {"agree": 5, "disagree": 0, "too_close_to_tell": 1}}}, "binding_to_the_vacancy_eV": {"count": 2, "mean": {"r²SCAN": -0.36, "PBEsol": -0.27, "RPBE": -0.26}, "r²SCAN's_range": [-0.96, 0.24], "r²SCAN's_standard_error": 0.6, "methods'_agreement_beyond_0.05_eV": {"on_each_member's_sign": {"agree": 2, "disagree": 0}, "on_each_pair's_order": {"agree": 1, "disagree": 0}}}, "barrier_eV": {"count": 3, "mean": {"r²SCAN": 1.1, "RPBE": 0.99}, "r²SCAN's_range": [0.71, 1.55], "r²SCAN's_standard_error": 0.25, "methods'_agreement_beyond_0.05_eV": {"on_each_member's_sign": {"agree": 3, "disagree": 0}, "on_each_pair's_order": {"agree": 3, "disagree": 0}}}, "activation_over_the_host's_own_atom_eV": {"count": 2, "mean": {"r²SCAN": 0.18, "PBEsol": 0.04, "RPBE": 0.15}, "r²SCAN's_range": [-0.51, 0.87], "r²SCAN's_standard_error": 0.69, "methods'_agreement_beyond_0.05_eV": {"on_each_member's_sign": {"agree": 2, "disagree": 0}, "on_each_pair's_order": {"agree": 1, "disagree": 0}}}}}, "hops": [{"hop": 1, "cell": 1, "between_sites_of": "Ta", "no_binding": "The guest's places with and without the vacancy are 1.1 Å apart, so the difference between two sites might count as binding.", "doubts": ["At the start, the guest lies over 1 Å from its place in the hop of the host's own atom."], "barrier_eV": {"r²SCAN": 1.55, "PBEsol": 0.99, "RPBE": 1.35}, "end_over_start_eV": {"r²SCAN": 1.18, "PBEsol": 0.55, "RPBE": 1.0}, "substitution_energy_eV": {"r²SCAN": 0.92, "PBEsol": 1.22, "RPBE": 0.98}, "barrier_of_the_host's_own_atom_eV": {"r²SCAN": 1.54, "PBEsol": 1.58, "RPBE": 1.54}, "vacancy's_formation_energy_with_no_guest_eV": {"r²SCAN": 2.7, "PBEsol": 3.16, "RPBE": 2.43}, "log10_of_the_hop's_rate_per_s": {"100 °C": {"r²SCAN": -8.1, "PBEsol": -0.4, "RPBE": -5.3, "spread": 7.7}, "400 °C": {"r²SCAN": 1.5, "PBEsol": 5.8, "RPBE": 3.1, "spread": 4.3}}, "in_r²SCAN": {"with_no_vacancy": {"distance_from_the_site_Å": 0.9, "neighbours": {"Ta": {"count": 5, "shortest_Å": 2.4, "mean_Å": 2.6}}, "charge_e": -1.25, "volume_Å³": 20.2, "moment_μB": 0.0}, "at_the_start": {"neighbours": {"Ta": {"count": 4, "shortest_Å": 2.4, "mean_Å": 2.51}}, "charge_e": -1.11, "volume_Å³": 23.0, "moment_μB": 0.0, "atoms_near": "Ta -0.43 1.47 1.84; Ta -0.27 -1.68 1.85; Ta -1.08 -2.11 -0.92; Ta 2.08 -1.17 -0.96; N 0.74 -2.56 0.01; C -1.91 -0.61 -2.10; C -1.31 2.59 0.12; N 1.92 0.16 -2.43; C 3.45 0.21 -0.09"}, "at_the_top": {"neighbours": {"C": {"count": 2, "shortest_Å": 1.79, "mean_Å": 1.82}, "Ta": {"count": 4, "shortest_Å": 2.92, "mean_Å": 3.04}}, "charge_e": 1.26, "volume_Å³": 14.5, "moment_μB": 0.0, "atoms_near": "C -1.18 0.82 1.06; C -0.47 0.75 -1.63; N 1.67 1.58 0.23; N 1.84 -1.58 -1.19; Ta 0.30 2.43 1.59; Ta -1.90 -0.64 -2.17; C -1.83 -2.22 -0.86; Ta -2.14 2.11 -0.74; Ta 0.58 2.67 -1.61; Ta -0.29 -0.39 3.28; Ta 2.80 0.62 1.97"}, "moving_most_across_the_top": "the guest", "at_the_end": {"neighbours": {"C": {"count": 2, "shortest_Å": 1.86, "mean_Å": 1.86}, "N": {"count": 1, "shortest_Å": 1.76, "mean_Å": 1.76}, "Ta": {"count": 4, "shortest_Å": 2.84, "mean_Å": 3.04}}, "charge_e": 1.66, "volume_Å³": 12.5, "moment_μB": 0.0}, "jump_Å": 2.16, "neighbours_left_behind": 4, "other_atoms_that_moved_over_1_Å": [], "band": [[0.0, 0.0], [0.4, 0.23], [0.8, 0.43], [1.0], [1.4, 1.02], [1.7, 1.27], [1.9, 1.36], [2.0, 1.59], [2.2, 1.28], [2.2, 1.26]], "other_bands'_tops_eV": ["1.59"], "moved_with_spin": false, "rise_in_the_cell's_pressure_from_start_to_top_GPa": -0.73, "estimated_change_at_a_relaxed_volume_eV": {"barrier": 0.01}}}, {"hop": 2, "cell": 2, "between_sites_of": "Ta", "left_the_site": "With no vacancy beside it, the guest slid 1.3 Å off the site.", "doubts": ["At the start, the guest lies over 1 Å from its place in the hop of the host's own atom."], "barrier_eV": {"r²SCAN": 1.02, "PBEsol": 0.93, "RPBE": 0.93}, "end_over_start_eV": {"r²SCAN": 0.56, "PBEsol": 0.2, "RPBE": 0.47}, "substitution_energy_eV": {"r²SCAN": 0.91, "PBEsol": 1.19, "RPBE": 0.91}, "binding_to_the_vacancy_eV": {"r²SCAN": -0.96, "PBEsol": -0.85, "RPBE": -0.79}, "activation_over_the_host's_own_atom_eV": {"r²SCAN": 0.87, "PBEsol": 0.67, "RPBE": 0.82}, "barrier_of_the_host's_own_atom_eV": {"r²SCAN": 1.11, "PBEsol": 1.12, "RPBE": 0.91}, "vacancy's_formation_energy_with_no_guest_eV": {"r²SCAN": 2.4, "PBEsol": 2.93, "RPBE": 2.15}, "log10_of_the_hop's_rate_per_s": {"100 °C": {"r²SCAN": -0.9, "PBEsol": 0.3, "RPBE": 0.3, "spread": 1.2}, "400 °C": {"r²SCAN": 5.5, "PBEsol": 6.2, "RPBE": 6.2, "spread": 0.7}}, "in_r²SCAN": {"with_no_vacancy": {"distance_from_the_site_Å": 1.3, "neighbours": {"C": {"count": 1, "shortest_Å": 1.88, "mean_Å": 1.88}, "Ta": {"count": 4, "shortest_Å": 2.45, "mean_Å": 2.52}}, "charge_e": -0.51, "volume_Å³": 18.2, "moment_μB": 0.0}, "at_the_start": {"neighbours": {"C": {"count": 1, "shortest_Å": 1.86, "mean_Å": 1.86}, "Ta": {"count": 3, "shortest_Å": 2.49, "mean_Å": 2.59}}, "charge_e": -0.24, "volume_Å³": 21.2, "moment_μB": 0.0, "atoms_near": "C 1.11 1.37 0.60; Ta 1.08 -0.39 2.21; Ta -2.26 0.41 1.27; Ta -0.52 2.52 -0.62; N -2.51 -1.56 0.86; C 0.21 0.82 -3.01; C -0.14 -3.33 -0.19; C 0.62 2.07 -2.56; N -2.61 -1.35 -1.81; Ta 1.33 -3.01 1.20; Ta 0.15 2.68 2.27; C 0.53 -2.15 -2.77; C -0.21 -2.26 2.73"}, "at_the_top": {"neighbours": {"C": {"count": 1, "shortest_Å": 1.79, "mean_Å": 1.79}, "Ta": {"count": 2, "shortest_Å": 2.43, "mean_Å": 2.79}}, "charge_e": 0.25, "volume_Å³": 20.8, "moment_μB": 0.0, "atoms_near": "C 0.04 1.67 0.65; Ta 0.09 -0.22 2.41; C 1.85 -2.28 -0.12; Ta 0.30 -2.84 1.32; C -0.89 1.01 -2.86; Ta -1.53 2.77 -0.60; Ta 2.04 1.97 1.61; Ta 2.75 -1.09 1.46; C -1.16 -3.11 -0.10; C -0.50 -1.98 -2.68; C -0.41 2.27 -2.52; C 2.14 -0.12 -2.72"}, "moving_most_across_the_top": "the guest", "at_the_end": {"neighbours": {"C": {"count": 3, "shortest_Å": 1.8, "mean_Å": 1.83}, "Ta": {"count": 4, "shortest_Å": 2.71, "mean_Å": 2.96}}, "charge_e": 1.66, "volume_Å³": 13.1, "moment_μB": 0.0}, "jump_Å": 2.33, "neighbours_left_behind": 4, "other_atoms_that_moved_over_1_Å": ["C 1.3"], "band": [[0.0, 0.0], [1.0, 1.04], [1.7, 0.68], [1.6, 0.58], [1.5, -0.12], [1.5, 0.65], [1.8, 0.77], [2.3, 0.67], [2.6, 0.74], [2.5, 0.88], [2.3, 0.48]], "band's_warnings": ["neb_end_point"], "other_bands'_tops_eV": ["1.60"], "moved_with_spin": false, "rise_in_the_cell's_pressure_from_start_to_top_GPa": 0.07, "estimated_change_at_a_relaxed_volume_eV": {"barrier": 0.0}}}, {"hop": 3, "cell": 2, "between_sites_of": "Ta", "left_the_site": "With no vacancy beside it, the guest slid 1.2 Å off the site.", "doubts": ["At the start, the guest lies over 1 Å from its place in the hop of the host's own atom.", "Some of these results are doubtful; see the notes after them."], "barrier_eV": {"r²SCAN": 0.71, "PBEsol": 0.57, "RPBE": 0.69}, "end_over_start_eV": {"r²SCAN": -0.15, "PBEsol": -0.25, "RPBE": -0.1}, "substitution_energy_eV": {"r²SCAN": 2.49, "PBEsol": 2.44, "RPBE": 2.37}, "binding_to_the_vacancy_eV": {"r²SCAN": 0.24, "PBEsol": 0.32, "RPBE": 0.27}, "activation_over_the_host's_own_atom_eV": {"r²SCAN": -0.51, "PBEsol": -0.58, "RPBE": -0.52}, "barrier_of_the_host's_own_atom_eV": {"r²SCAN": 0.99, "RPBE": 0.94}, "vacancy's_formation_energy_with_no_guest_eV": {"r²SCAN": 2.45, "PBEsol": 3.0, "RPBE": 2.22}, "log10_of_the_hop's_rate_per_s": {"100 °C": {"r²SCAN": 3.2, "PBEsol": 5.2, "RPBE": 3.5, "spread": 2.0}, "400 °C": {"r²SCAN": 7.8, "PBEsol": 8.9, "RPBE": 8.0, "spread": 1.1}}, "in_r²SCAN": {"with_no_vacancy": {"distance_from_the_site_Å": 1.2, "neighbours": {"C": {"count": 2, "shortest_Å": 1.75, "mean_Å": 1.79}, "Ta": {"count": 5, "shortest_Å": 2.39, "mean_Å": 2.63}}, "charge_e": 0.73, "volume_Å³": 11.3, "moment_μB": 0.0}, "at_the_start": {"neighbours": {"C": {"count": 2, "shortest_Å": 1.78, "mean_Å": 1.83}, "Ta": {"count": 4, "shortest_Å": 2.56, "mean_Å": 2.8}}, "charge_e": 0.78, "volume_Å³": 13.6, "moment_μB": 0.0, "atoms_near": "C -0.31 -1.53 -0.85; C -0.74 -0.38 1.68; Ta -1.39 1.30 -1.71; Ta -2.16 -1.53 0.35; N 1.88 -0.50 1.84; C 2.40 -0.44 -1.45; Ta 1.45 1.37 -2.08; C -0.61 2.80 -0.41; N -2.94 0.56 -0.32; C -2.17 -0.12 2.16; Ta 3.01 0.55 0.39; C 0.00 0.14 -3.20; Ta 1.19 -1.67 -2.70; Ta 0.45 -1.46 3.22"}, "at_the_top": {"neighbours": {"C": {"count": 1, "shortest_Å": 1.88, "mean_Å": 1.88}, "Ta": {"count": 4, "shortest_Å": 2.48, "mean_Å": 2.78}}, "charge_e": 0.27, "volume_Å³": 15.0, "moment_μB": 0.0, "atoms_near": "C -0.83 -0.73 1.52; C -0.77 -1.79 -1.30; C -0.77 2.21 -0.41; Ta -1.50 0.71 -1.85; N 1.75 -0.96 1.73; Ta 2.77 0.11 0.24; Ta 1.28 1.02 -2.36; C 2.24 -0.84 -1.62; Ta -2.25 -1.96 0.20; C -2.27 -0.57 2.00; N -3.07 0.06 -0.46; C 2.31 1.72 1.81; C -0.08 -0.31 -3.50; Ta -1.18 0.64 3.31; Ta 0.32 -1.90 3.04"}, "moving_most_across_the_top": "the guest", "at_the_end": {"neighbours": {"C": {"count": 2, "shortest_Å": 1.79, "mean_Å": 1.88}, "Ta": {"count": 3, "shortest_Å": 2.54, "mean_Å": 2.69}}, "charge_e": 0.5, "volume_Å³": 14.2, "moment_μB": 0.0}, "jump_Å": 1.04, "neighbours_left_behind": 2, "other_atoms_that_moved_over_1_Å": [], "band": [[0.0, 0.0], [0.1, 0.1], [0.2, 0.37], [0.5], [0.8, 0.38], [1.0, -0.03], [1.0, -0.09]], "other_bands'_tops_eV": ["0.83"], "moved_with_spin": false, "rise_in_the_cell's_pressure_from_start_to_top_GPa": -0.23, "estimated_change_at_a_relaxed_volume_eV": {"barrier": -0.01}}, "notes_on_the_results": {"doubts": ["At the end, the guest lies over 1 Å from its place in the hop of the host's own atom."]}}, {"hop": 4, "cell": 3, "between_sites_of": "Ta", "no_barrier": "From both sites the guest relaxed to within 1 Å of one place, so it makes no hop between them.", "no_binding": "The guest's places with and without the vacancy are 1.5 Å apart, so the difference between two sites might count as binding.", "substitution_energy_eV": {"r²SCAN": 4.16, "PBEsol": 3.95, "RPBE": 3.77}, "barrier_of_the_host's_own_atom_eV": {"r²SCAN": 1.76, "PBEsol": 1.78, "RPBE": 1.61}, "vacancy's_formation_energy_with_no_guest_eV": {"PBEsol": 3.62, "RPBE": 2.88}, "in_r²SCAN": {"with_no_vacancy": {"distance_from_the_site_Å": 0.7, "neighbours": {"C": {"count": 1, "shortest_Å": 1.94, "mean_Å": 1.94}, "N": {"count": 1, "shortest_Å": 1.75, "mean_Å": 1.75}, "Ta": {"count": 5, "shortest_Å": 2.49, "mean_Å": 2.88}}, "charge_e": 0.7, "volume_Å³": 14.4, "moment_μB": 0.0}, "at_the_start": {"neighbours": {"C": {"count": 1, "shortest_Å": 1.75, "mean_Å": 1.75}, "N": {"count": 2, "shortest_Å": 1.68, "mean_Å": 1.69}, "Ta": {"count": 2, "shortest_Å": 2.52, "mean_Å": 2.84}}, "charge_e": 2.19, "volume_Å³": 9.1, "moment_μB": 0.0, "atoms_near": "N -0.74 -1.42 -0.51; N 1.60 -0.49 0.25; C -1.24 0.87 0.88; Ta -0.15 2.42 -0.66; N -0.24 1.62 -2.50; Ta -2.79 -1.20 -0.87; N 1.49 -1.51 -2.49; Ta 1.91 -2.49 1.00; Ta 2.88 0.28 1.78; Ta 3.12 -0.38 -1.30; C 1.64 -1.17 2.74; Ta -1.16 -3.10 0.81; Ta -0.33 -2.62 -2.22; N -1.54 -1.92 2.47; Ta -1.23 2.35 2.40"}}}], "run_times": ["r²SCAN relaxations and elastic bands in our DFT code, for a hop into a vacancy, 4 runs (111 atoms): 32 to 45 s each on one H200.", "searches for lower electronic states, and single points in r²SCAN, PBEsol and RPBE, in our DFT code, 6 runs (111 to 112 atoms): 37 to 116 s each on one H200.", "a search for paths on the learned potential PET-MAD-S 1.6, 4 runs (111 atoms): 63 to 855 s each on 4 vCPUs (AMD EPYC).", "r²SCAN relaxations and elastic bands in our DFT code, for a hop into a vacancy, 4 runs (111 atoms): 21 to 96 s each on one H100.", "searches for lower electronic states, and single points in r²SCAN, PBEsol and RPBE, in our DFT code, 9 runs (111 to 112 atoms): 37 to 115 s each on one H100.", "r²SCAN relaxations in our DFT code, of a guest on the host's site, 4 runs (112 atoms): 347 to 1,026 s each on 8 vCPUs (AMD EPYC, AMD EPYC 9755, Intel Xeon).", "r²SCAN relaxation of an element's crystal in our DFT code, 2 runs (1 to 4 atoms): 11 to 27 s each on 8 vCPUs (AMD EPYC).", "PBEsol relaxation of an element's crystal in our DFT code, 2 runs (1 to 4 atoms): 8 to 21 s each on 8 vCPUs (AMD EPYC).", "RPBE relaxation of an element's crystal in our DFT code, 2 runs (1 to 4 atoms): 9 to 36 s each on 8 vCPUs (AMD EPYC)."]}